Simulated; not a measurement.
{"formula": "Sr2ZnSnO5", "space_group": "Cmc2_1", "property": "Raman spectrum", "method": {"name": "harmonic modes at Γ, from force constants, Born charges and Raman tensors by perturbation theory in r²SCAN, with Placzek's formula for a powder's areas at 532 nm and 300 K, off resonance", "program": "The DFT code, with our own scripts for the modes, their symmetries and their areas", "known_error": "In our tests on 40 insulators, half of 110 measured Raman lines were met within 1.4%, and nine in ten within 7%; the line of largest area was the one that is measured strongest in 8 of 10 crystals (whose spectra we took from memory), and no efficiency was set against a measured one."}, "notes": ["Strongest means of largest area. Widths aren't calculated, and a narrow line may stand taller.", "Only a few kinds of bond are examined in naming a mode's motion, so it may also stretch others.", "Stability away from Γ wasn't calculated.", "The values leave out spin–orbit coupling.", "The remaining notes are on the crystal's structure and ground state.", "The gap of an oxide of Zn, Cd, In or tetravalent Sn in r²SCAN is often half the real one."], "caution": "Some of these results are doubtful; see the notes after them.", "values": {"lines_allowed_by_symmetry": 51, "strongest_line_cm-1": 554, "strongest_line_percent_of_area": 24, "strongest_line_efficiency_1e-9_per_cm_per_sr": 93, "total_efficiency_1e-9_per_cm_per_sr": 380, "lines": [{"frequency_cm-1": 47, "symmetry": "A1", "area_percent_of_strongest": null, "kinetic_energy_and_motion": "Sr 45%, Zn 41%"}, {"frequency_cm-1": 62, "symmetry": "A2", "area_percent_of_strongest": 4, "kinetic_energy_and_motion": "Sn 43%, Sr 25%, Zn 16%"}, {"frequency_cm-1": 83, "symmetry": "A2", "area_percent_of_strongest": "<1", "kinetic_energy_and_motion": "Sr 79%"}, {"frequency_cm-1": 86, "symmetry": "A1", "area_percent_of_strongest": 7, "kinetic_energy_and_motion": "Sn 40%, Sr 21%, Zn 20%"}, {"frequency_cm-1": 93, "symmetry": "B2", "area_percent_of_strongest": 2, "kinetic_energy_and_motion": "Sr 86%"}, {"frequency_cm-1": 96, "symmetry": "B1", "area_percent_of_strongest": 2, "kinetic_energy_and_motion": "Sr 50%, Sn 34%"}, {"frequency_cm-1": 97, "symmetry": "B2", "area_percent_of_strongest": 7, "kinetic_energy_and_motion": "Zn 71%"}, {"frequency_cm-1": 104, "symmetry": "A1", "area_percent_of_strongest": 46, "kinetic_energy_and_motion": "Sr 64%, Zn 21%"}, {"frequency_cm-1": 116, "symmetry": "B1", "area_percent_of_strongest": "<1", "kinetic_energy_and_motion": "Sr 99%"}, {"frequency_cm-1": 117, "symmetry": "A2", "area_percent_of_strongest": 5, "kinetic_energy_and_motion": "Sr 85%"}, {"frequency_cm-1": 122, "symmetry": "B2", "area_percent_of_strongest": 3, "kinetic_energy_and_motion": "Sn 51%, Zn 23%, O 20%"}, {"frequency_cm-1": 141, "symmetry": "A1", "area_percent_of_strongest": 8, "kinetic_energy_and_motion": "Sr 59%, Zn 24%"}, {"frequency_cm-1": 144, "symmetry": "B1", "area_percent_of_strongest": 1, "kinetic_energy_and_motion": "Zn 67%, Sn 24%"}, {"frequency_cm-1": 145, "symmetry": "A2", "area_percent_of_strongest": "<1", "kinetic_energy_and_motion": "Zn 61%, Sn 30%"}, {"frequency_cm-1": 147, "symmetry": "B2", "area_percent_of_strongest": 2, "kinetic_energy_and_motion": "Sr 43%, Zn 37%, O 16%"}, {"frequency_cm-1": 162, "symmetry": "B2", "area_percent_of_strongest": 3, "kinetic_energy_and_motion": "Sr 73%, Sn 16%"}, {"frequency_cm-1": 175, "symmetry": "A1", "area_percent_of_strongest": 11, "kinetic_energy_and_motion": "Sr 34%, O 30%, Zn 25%"}, {"frequency_cm-1": 178, "symmetry": "B2", "area_percent_of_strongest": "<1", "kinetic_energy_and_motion": "Sr 65%, Sn 17%"}, {"frequency_cm-1": 178, "symmetry": "A1", "area_percent_of_strongest": 2, "kinetic_energy_and_motion": "Sr 35%, Sn 33%, O 18%"}, {"frequency_cm-1": 215, "symmetry": "A1", "area_percent_of_strongest": 3, "kinetic_energy_and_motion": "Sr 85%"}, {"frequency_cm-1": 229, "symmetry": "B2", "area_percent_of_strongest": "<1", "kinetic_energy_and_motion": "Sr 60%, O 20%"}, {"frequency_cm-1": 263, "symmetry": "B1", "area_percent_of_strongest": 2, "kinetic_energy_and_motion": "O 91%"}, {"frequency_cm-1": 263, "symmetry": "A1", "area_percent_of_strongest": 12, "kinetic_energy_and_motion": "O 90%"}, {"frequency_cm-1": 266, "symmetry": "A2", "area_percent_of_strongest": 2, "kinetic_energy_and_motion": "O 93%"}, {"frequency_cm-1": 277, "symmetry": "B2", "area_percent_of_strongest": "<1", "kinetic_energy_and_motion": "O 84%"}, {"frequency_cm-1": 305, "symmetry": "A2", "area_percent_of_strongest": 1, "kinetic_energy_and_motion": "O 99%"}, {"frequency_cm-1": 317, "symmetry": "B1", "area_percent_of_strongest": 2, "kinetic_energy_and_motion": "O 92%"}, {"frequency_cm-1": 323, "symmetry": "A1", "area_percent_of_strongest": 4, "kinetic_energy_and_motion": "O 90%"}, {"frequency_cm-1": 324, "symmetry": "A2", "area_percent_of_strongest": "<1", "kinetic_energy_and_motion": "O 93%"}, {"frequency_cm-1": 329, "symmetry": "B1", "area_percent_of_strongest": 3, "kinetic_energy_and_motion": "O 99%"}, {"frequency_cm-1": 341, "symmetry": "B2", "area_percent_of_strongest": 5, "kinetic_energy_and_motion": "O 83%"}, {"frequency_cm-1": 355, "symmetry": "B1", "area_percent_of_strongest": 3, "kinetic_energy_and_motion": "O 91%"}, {"frequency_cm-1": 364, "symmetry": "B2", "area_percent_of_strongest": 8, "kinetic_energy_and_motion": "O 93%"}, {"frequency_cm-1": 366, "symmetry": "A2", "area_percent_of_strongest": 2, "kinetic_energy_and_motion": "O 91%"}, {"frequency_cm-1": 373, "symmetry": "A1", "area_percent_of_strongest": 2, "kinetic_energy_and_motion": "O 72%, Sn 27%"}, {"frequency_cm-1": 379, "symmetry": "A1", "area_percent_of_strongest": "<1", "kinetic_energy_and_motion": "O 77%, Sn 18%"}, {"frequency_cm-1": 395, "symmetry": "B2", "area_percent_of_strongest": 3, "kinetic_energy_and_motion": "O 92%"}, {"frequency_cm-1": 402, "symmetry": "A1", "area_percent_of_strongest": 21, "kinetic_energy_and_motion": "O 79%"}, {"frequency_cm-1": 423, "symmetry": "B2", "area_percent_of_strongest": 2, "kinetic_energy_and_motion": "O 91%"}, {"frequency_cm-1": 456, "symmetry": "A1", "area_percent_of_strongest": 3, "kinetic_energy_and_motion": "O 95%"}, {"frequency_cm-1": 470, "symmetry": "A1", "area_percent_of_strongest": 2, "kinetic_energy_and_motion": "O 96%"}, {"frequency_cm-1": 477, "symmetry": "B2", "area_percent_of_strongest": "<1", "kinetic_energy_and_motion": "O 96%"}, {"frequency_cm-1": 500, "symmetry": "A1", "area_percent_of_strongest": 10, "kinetic_energy_and_motion": "O 95%"}, {"frequency_cm-1": 501, "symmetry": "B2", "area_percent_of_strongest": 1, "kinetic_energy_and_motion": "O 87%"}, {"frequency_cm-1": 504, "symmetry": "A2", "area_percent_of_strongest": "<1", "kinetic_energy_and_motion": "O 90%; stretches Zn–O"}, {"frequency_cm-1": 504, "symmetry": "B1", "area_percent_of_strongest": 3, "kinetic_energy_and_motion": "O 90%; stretches Zn–O"}, {"frequency_cm-1": 521, "symmetry": "B2", "area_percent_of_strongest": "<1", "kinetic_energy_and_motion": "O 88%"}, {"frequency_cm-1": 554, "symmetry": "A1", "area_percent_of_strongest": 100, "kinetic_energy_and_motion": "O 92%"}, {"frequency_cm-1": 560, "symmetry": "B2", "area_percent_of_strongest": 67, "kinetic_energy_and_motion": "O 95%"}, {"frequency_cm-1": 568, "symmetry": "A1", "area_percent_of_strongest": 44, "kinetic_energy_and_motion": "O 96%"}, {"frequency_cm-1": 598, "symmetry": "B2", "area_percent_of_strongest": 1, "kinetic_energy_and_motion": "O 87%; stretches Zn–O"}], "optical_modes_by_where_symmetry_allows_them": {"Raman": "9A2", "Raman and infrared": "17A1 + 8B1 + 17B2"}, "mean_electronic_permittivity": 3.87}, "structure": {"cell": {"a": 3.305, "b": 14.142, "c": 10.568}, "sites": [["Sr", "4a", 0, 0.1007, 0], ["Sr", "4a", 0, 0.1309, 0.3769], ["Zn", "4a", 0, 0.4608, 0.2296], ["Sn", "4a", 0, 0.2143, 0.6637], ["O", "4a", 0, 0.067, 0.6385], ["O", "4a", 0, 0.28, 0.033], ["O", "4a", 0, 0.3055, 0.2901], ["O", "4a", 0, 0.357, 0.6814], ["O", "4a", 0, 0.4971, 0.8982]], "relaxed_in": "r²SCAN", "starting_structure": "a calculated one from the Alexandria database"}, "ground_state": {"method": "r²SCAN", "program": "dft", "energy_above_hull_meV_per_atom": 67, "magnetic_order": "none"}, "notes_on_the_results": {"notes": ["Its lines under 50 cm⁻¹ aren't counted among the strongest, in the shares or in the efficiencies. They lie close to the laser's own line, and their areas go nearly as the inverse square of an unsure frequency. As calculated, and in percent of the strongest line above 50 cm⁻¹, the area is 261 at 47 cm⁻¹.", "The line at 560 cm⁻¹ is 67% as strong as the strongest, so the calculation's error could make them change places.", "In the vibration at 554 cm⁻¹, with the largest move of an atom taken as 0.1 Å, the first-order changes of length include −0.01 to +0.12 Å for Zn–O (1.88 to 1.95 Å long, and changing most at 1.88), +0.03 to +0.09 Å for Sn–O (2.03 to 2.16 Å long, and changing most at 2.03) and −0.05 to −0.01 Å for Sr–O (2.46 to 2.91 Å long, and changing most at 2.79).", "For the three strongest lines above 50 cm⁻¹, the sites with at least 15% of the kinetic energy are: O5 (36%) and O4 (26%) in the A1 line at 554 cm⁻¹; O4 (58%) in the B2 line at 560 cm⁻¹; Sr1 (41%), Sr2 (22%) and Zn (21%) in the A1 line at 104 cm⁻¹. An element's sites are numbered in the structure's order.", "With a least direct gap of only 2.37 eV in r²SCAN, the Raman strengths are rough, and in our test a gap of 1.2 eV gave ZnO the wrong strongest line. They grow fast as a gap narrows, so any error in the gap shows in them, and a laser of 2.33 eV that is near the real gap, or above it, gives other strengths, by resonance.", "Polar modes are given at their transverse frequencies, with only the Raman area that is scattered within about 15 cm⁻¹ of those. Their longitudinal and oblique waves scatter at other frequencies, up to 606 cm⁻¹, and are left out of the lines, the total and the shares."]}, "run_times": {"this_property": ["r²SCAN DFPT Γ-point phonons, permittivity and Born charges with their ground state (18 atoms, 80 k-points, further k-points of its own for the field's response): 64 s on 16 vCPUs (AMD EPYC).", "r²SCAN DFPT Raman tensors and χ⁽²⁾ with their ground state (18 atoms, 147 k-points, 300-point k-mesh for the density and further k-points of its own for the field's response): 5.6 min on 16 vCPUs (Intel Xeon).", "Together these used 1.8 vCPU-hours."]}}